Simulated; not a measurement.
{"formula": "MgZrWO6", "space_group": "P4_2nm", "property": "relaxed structure and formation energy", "method": {"name": "r²SCAN", "program": "dft", "known_error": "On oxides and halides in our tests, it missed measured formation enthalpies by 0.07 eV per atom and volumes by 1% on average. Its competing phases and elements may have used any of our builds. Put on one zero, their energies agreed within 0.13 meV per atom in nine of ten, but about one magnetic run in fifty ended in another state."}, "notes": ["A learned potential took the relaxation's first steps, and DFT finished it. No distortion of lower symmetry was looked for, except any that an order of spins or orbitals brings, so the crystal may be unstable against one.", "The values with spin–orbit coupling rest on a further run, with no atom moved. All the others leave it out.", "The hull is built from a list of measured and predicted phases of these elements, in the same method. Most of those were relaxed by a learned potential and then loosely by DFT, which in a few left the potential's cell as it was.", "In our tests the cohesive energies of 22 transition metals missed by 0.4 eV per atom on average, and a compound carries its elements' errors in proportion.", "A label such as O1 counts that element's sites, in the structure's order.", "The formation energy is relative to hcp Mg, ω-Zr (lower in r²SCAN than its usual form), bcc W and O₂ molecules.", "Our list of phases has no other structure of this formula, so none was compared.", "The gap in r²SCAN is typically 20 to 30% too narrow, by our tests."], "values": {"formation_energy_eV_per_atom": -2.944, "energy_above_hull_meV_per_atom": 73, "cohesive_energy_eV_per_atom": 6.55, "band_gap_eV": 2.87, "gap_is_direct": true, "least_direct_gap_eV": 2.87, "density_g_per_cm3": 6.28, "volume_Å3_per_atom": 11.62, "magnetic_order": "none", "formation_energy_with_spin_orbit_eV_per_atom": -2.938, "band_gap_with_spin_orbit_eV": 2.83, "least_direct_gap_with_spin_orbit_eV": 2.83, "dimensions_of_bonding": 3, "is_polar": true, "nearest_neighbours_Å": {"W–O": 1.91, "Mg–O": 2.08, "Zr–O": 2.08}, "neighbours": {"Mg": "6 O (2 at 2.08, 2 at 2.09 and 2 at 2.12 Å) [MgO₆ octahedron, angles 76 to 100°]", "Zr": "6 O (4 at 2.08 and 2 at 2.13 Å) [ZrO₆ octahedron, angles 74 to 100°]", "W": "6 O (2 at 1.91, 2 at 1.92 and 2 at 1.93 Å) [WO₆ octahedron, angles 84 to 96°]", "O1": "1 W at 1.91 Å, 1 Mg at 2.08 Å and 1 Zr at 2.13 Å", "O2": "1 W at 1.92 Å, 1 Zr at 2.08 Å and 1 Mg at 2.09 Å", "O3": "1 W at 1.93 Å, 1 Zr at 2.08 Å and 1 Mg at 2.12 Å"}, "shortest_distances_of_other_pairs_Å": {"Mg–Zr": 3.08, "Mg–W": 3.09, "Zr–W": 3.11}, "lowest_mixture_of_other_formulas": [{"formula": "MgWO4", "space_group": "P2/c", "share_of_atoms": 0.667, "formation_energy_eV_per_atom": -2.655, "structure_is_from": "the Materials Project"}, {"formula": "ZrO2", "space_group": "P2_1/c", "share_of_atoms": 0.333, "formation_energy_eV_per_atom": -3.742, "structure_is_from": "the Materials Project"}], "energy_above_that_mixture_meV_per_atom": 73}, "structure": {"cell": {"a": 4.75, "c": 9.275}, "sites": [["Mg", "2a", 0, 0, 0], ["Zr", "2a", 0, 0, 0.3316], ["W", "2a", 0, 0, 0.667], ["O", "4c", 0.1906, 0.1906, 0.5149], ["O", "4c", 0.1908, 0.1908, 0.8217], ["O", "4c", 0.2126, 0.2126, 0.1691]], "relaxed_in": "r²SCAN", "before_relaxation": {"source": "a calculated one from the Alexandria database", "space_group": "P4_2nm", "cell": {"a": 4.821, "c": 9.412}, "sites": [["Mg", "2a", 0, 0, 0], ["Zr", "2a", 0, 0, 0.3312], ["W", "2a", 0, 0, 0.667], ["O", "4c", 0.1907, 0.1907, 0.5134], ["O", "4c", 0.1908, 0.1908, 0.822], ["O", "4c", 0.2116, 0.2116, 0.169]]}}, "notes_on_the_results": {"notes": ["Through its 6 O, Mg shares edges with 1 Zr and 1 W, and corners with 4 Zr and 4 W. Through its 6 O, Zr shares edges with 1 Mg and 1 W, and corners with 4 Mg and 4 W. Through its 6 O, W shares edges with 1 Mg and 1 Zr, and corners with 4 Mg and 4 Zr.", "No moments survive from a start with parallel spins.", "The band gap is direct, at Γ."]}, "run_times": {"relaxation_and_ground_state": ["The learned potential PET-MAD, first guess at the structure, which DFT may not use (18 atoms): 16 s on 4 vCPUs (AMD EPYC).", "r²SCAN single point, 3 runs (18 atoms): from 10 s (36 k-points) to 26 s (192 k-points) on 4 vCPUs (AMD EPYC), summing to 58 s.", "r²SCAN relaxation (18 atoms, 75 k-points, 6 steps): 24 s on 4 vCPUs (AMD EPYC).", "r²SCAN single point with band energies (18 atoms, 75 k-points, bands at 58 k-points): 10 s on 16 vCPUs (AMD EPYC).", "r²SCAN single point with band energies (18 atoms, 75 k-points, bands at 3 k-points): 13 s on 4 vCPUs (AMD EPYC).", "r²SCAN+SOC single point with band energies (18 atoms, 36 k-points, bands at 11 k-points): 18 s on 16 vCPUs (AMD EPYC).", "Together these used 15 vCPU-minutes."]}}